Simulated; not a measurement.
{"formula": "MoIrPt2", "space_group": "Pmm2", "property": "plasma frequency and Fermi velocity", "method": {"name": "r²SCAN", "program": "The DFT code and BoltzTraP2 26.3.1", "known_error": "In our tests on 28 metals, its plasma frequencies missed the measured ones by 13% in the median and were mostly too high, most of all in the magnets Fe and FeSn, at 1.7 and 2.6 times the measured."}, "notes": ["BoltzTraP2 interpolated the bands from 531 irreducible k-points. The sums over the Fermi surface are at 300 K, without spin–orbit coupling. The plasma frequency is Drude's, unscreened. All electrons are taken to have one mean free path λ, which isn't calculated. Correlations that make electrons heavier are left out."], "values": {"plasma_frequency_eV": 6.44, "rms_fermi_velocity_1e5_m_per_s": 5.98, "resistivity_times_mean_free_path_1e-16_ohm_m2": 7.47, "lowest_plasma_frequency_eV": 4.83, "highest_plasma_frequency_eV": 8.2, "resistivity_times_mean_free_path_along_best_axis_1e-16_ohm_m2": 4.89, "resistivity_times_mean_free_path_along_worst_axis_1e-16_ohm_m2": 12.3}, "structure": {"cell": {"a": 2.748, "b": 3.917, "c": 5.558}, "sites": [["Mo", "1a", 0, 0, 0], ["Ir", "1d", 0.5, 0.5, 0.2293], ["Pt", "1a", 0, 0, 0.4872], ["Pt", "1d", 0.5, 0.5, 0.7437]], "relaxed_in": "r²SCAN", "starting_structure": "a calculated one from the Alexandria database"}, "ground_state": {"method": "r²SCAN", "program": "dft", "energy_above_hull_meV_per_atom": 84, "magnetic_order": "none"}, "notes_on_the_results": {"notes": ["The plasma frequency is 8.20 eV along a, 5.82 along c and 4.83 along b, with a root mean square of 6.44. On their own k-mesh, these sums have 0.66 states per eV and atom at the Fermi level.", "The resistivity times λ is 4.89 × 10⁻¹⁶ Ω m² along a, 8.64 along c and 12.3 along b, with a harmonic mean of 7.47."]}, "run_times": {"this_property": ["r²SCAN single point with band energies, 3 runs (4 atoms, 700 k-points): from 17 s (bands at 210 k-points) to 40 s (bands at 320 k-points) on 4 vCPUs, summing to 77 s.", "BoltzTraP2, band interpolation and Boltzmann transport, 2 runs (4 atoms, 6 bands): 13 s (210 irreducible k-points) and 14 s (531 irreducible k-points) on 4 vCPUs (AMD EPYC).", "Together these used 6.9 vCPU-minutes."]}}